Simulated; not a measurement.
{"subject": "A step of wet etching: the Si–O bond of Si(OH)₂–O in the ring Si(OH)₂O(SiH₂O)₂, attacked in water by HO₂⁻, keeping its O–O bond, with 3 further water molecules", "context": "The cluster is a free molecule that stands for one site of strained SiO₂, with no lattice to hold it. The etchant is met in the SC-1 clean. Clusters and etchants are crossed systematically, so this needn't be a workable etch, and one step's rate isn't a film's etch rate.", "cluster_smiles": "O[Si:1]1(O)O[SiH2]O[SiH2][O:2]1", "etchant_smiles": "[O-:3]O", "numbered_atoms": "1 is the centre, 2 leaves it, and 3 or an atom like it attacks. Protons on N, O, S and halogens are free to move, so the names are of the starting forms.", "total_charge": -1, "method": {"search": "A learned potential (OrbMol-v2), with a correction for the solvent that we fitted to DFT, searched at random for the complexes, intermediates and saddles, with protons passing directly or by way of the other molecules. It kept only paths on which the named etchant breaks the named bond, though a water may bind the centre too, and which leave the cluster's other bonds whole. So an attack by another of the molecules, on another bond or on a capping group may be faster. Most of that search ran on a quicker network that we taught to copy the potential, which then refined the lowest. All structures are closed shells, so no path by way of radicals, or of the solid's own electrons and holes, was searched.", "structures_and_vibrations": "B3LYP-D4 in PySCF, in a C-PCM continuum of water with SMD's radii (but at least 2 Å for metals), then converged the lowest candidates, followed each saddle downhill to both its ends by relaxations in short steps, and gave the vibrations, by differences of its forces. Its basis is def2-SVP on H to F, and def2-TZVP on heavier atoms without the main groups' f functions, with diffuse functions on N, chalcogens and halogens. Every structure, vibration and energy here is from DFT or beyond. ", "energies": "Final energies are single points by PySCF, in the def2-TZVPD basis with density fitting, in SMD's continuum of water at 25 °C, with SMD18's radii for Br and I and at least 2 Å for each metal. Elements past Kr have def2's scalar-relativistic core potentials, and there is no other relativity, no spin–orbit coupling and no counterpoise correction. The second continuum is C-PCM, with 1.2 times the van der Waals radii (1.32 Å for H, and at least 2.4 Å for metals) and no surface tensions. The values in a vacuum are on the same structures. There most ions with two or more negative charges don't bind their last electrons, which only the basis holds in. CCSD(T) is a composite estimate of its basis limit in a vacuum, with ωB97M-V's solvation energy added: Hartree–Fock in quadruple zeta, MP2's correlation extrapolated from triple and quadruple zeta (both by PySCF), and Psi4's DLPNO-CCSD(T) less its local MP2 in triple zeta, with its normal cut-offs, but for a tight one on pairs and looser ones on triples. The bases are jun-cc-pV(n+d)Z for H, B to F and Al to Cl, cc-pwCVnZ for the d block, and aug-cc-pwCVnZ less its highest diffuse shell for the heavier p block, with core potentials from Cu on. The d block's outer cores and the heavier p block's d shells are correlated, and other cores are frozen. On 14 small reactions of ours, the local approximation was 0.014 eV (0.6% of their mean size) from canonical CCSD(T) on average, and at most 0.04 eV (3%), and bound every complex a little too weakly.", "charges_and_bond_orders": "Charges, Wiberg's bond orders (both in intrinsic atomic orbitals) and frontier levels are ωB97M-V's in SMD. Atoms are numbered by their lines in that point's own structure, and angles are in degrees.", "free_energies": "A free energy adds to each method's energy the zero-point and thermal terms of a rigid rotor and harmonic oscillator, with Grimme's free-rotor entropy for soft modes, at 1 mol/L. Each state is the lowest arrangement that was found for it, with no symmetry number or entropy of conformers, so values are for one bond. Changes of conformer and of hydrogen bonds, the moves of protons away from an intermediate's centre or within the reactants' and products' complexes, and a metal's uptake of water are all taken to be fast.", "barriers_and_rates": "The barrier is the largest rise in free energy along the path, from the separate reactants, their complex, or any intermediate that is reached before that rise's top. B3LYP-D4, with estimated thermal terms, judges which minima off the path are so reached. But where such a minimum seemed deep enough to raise the barrier, and its way in lay within about 30 kJ/mol of that top, ωB97M-V at 25 °C settles it for all methods. Every method's barrier is along the path that is lowest by ωB97M-V, which needn't be its own lowest. Rates are Eyring's, with no tunnelling or recrossing. The continuum is that of pure water at 25 °C at every temperature, which is a rough stand-in for a hot or concentrated bath, and its own entropy is counted in the energy. Bringing molecules together costs a gas's entropy here, so a barrier from the separate reactants probably grows too fast with temperature, by roughly 15 kJ/mol in 100 K, and these rates give no reliable activation energy."}, "known_errors": "These calculations missed their check against measurements, in every method. On 31 measured rates of molecules in water, ωB97M-V's barriers are 13 kJ/mol (17%) off on average, which is over a hundredfold in rate. It orders 49 of 53 clearly different pairs of molecules' rates rightly, but its differences are about as far off as the measured ones are large. Against 19 etch rates of Si, Ge and their compounds, each taken as one site's barrier, it's 27 kJ/mol (30%) off, and orders only 16 of 21 clear pairs rightly, so it doesn't predict selectivities. Its 22 activation energies are 30 kJ/mol (51%) too low on average. No molecule tested an oxidation, fluoride's attack on Si, or any bond of Si or Ge but Si–O, and nothing tested HfO₂, ZrO₂, a low-k film or any III–V compound but AlN. For Si–O bonds, ωB97M-V's barriers are 13 kJ/mol (19%) too high on average for four methylsiloxanes with H₃O⁺ and OH⁻, but 30 (30%) too low against six etch rates of silica. In our own tests, three new searches in place of the one, with an earlier and less thorough way of following them up, moved 102 barriers by 4 kJ/mol (6%) on average, 13 of them by over 10, and by at most 26. Converging and vibrating the structures again in a triple-zeta basis on every atom moved 21 smaller cases' barriers by 1.2 kJ/mol (1.4%) on average, and by at most 4. The forces leave out the grid's response. Adding it, on a finer grid, moved 34 structures' free energies by 0.3 kJ/mol on average (0.4% of a typical barrier), and by at most 3.", "separate_reactants": {"about": "The zero of every level is the cluster alone at 1 mol/L, and the etchant together with its waters at 1 mol/L, each in the continuum. The etchant's waters are arranged as in a further search, for forms with fewer hydrogen bonds, whose softer vibrations lower the free energy. ", "cluster": {"centre": "Si2", "centre's_charge": 1.96, "centre's_neighbours": [{"atoms": "Si2–O8", "group": "O(Si), which leaves", "length_ang": 1.639, "bond_order": 0.71, "charge": -1.02, "hydrogen_bonds_accepted": 0}, {"atoms": "Si2–O1", "group": "OH", "length_ang": 1.625, "bond_order": 0.77, "charge": -0.91, "hydrogen_bonds_accepted": 0, "angle_from_the_leaving_atom": 112}, {"atoms": "Si2–O3", "group": "OH", "length_ang": 1.625, "bond_order": 0.77, "charge": -0.91, "hydrogen_bonds_accepted": 0, "angle_from_the_leaving_atom": 112}, {"atoms": "Si2–O4", "group": "O(Si)", "length_ang": 1.639, "bond_order": 0.71, "charge": -1.02, "hydrogen_bonds_accepted": 0, "angle_from_the_leaving_atom": 106}], "highest_filled_eV": -10.869, "lowest_empty_eV": 0.649}, "etchant_with_its_waters": {"molecules": "HO₂⁻ + 3 H₂O", "highest_filled_eV": -8.871, "imaginary_modes_counted_as_real_per_cm": ["54i"]}}, "mechanism": "associative: the centre takes a new group, and the bond breaks afterwards", "lowest_path_found": [{"point": "the reactants' complex", "molecules": "Si₃H₅O₅⁻ + H₂O₂ + 3 H₂O", "free_energy_at_25_C_kJ_per_mol": {"ωB97M-V": -8.5, "PBE0-D3(BJ)": -12.6, "r²SCAN-D4": -15.1, "LC-ωPBE-D3(BJ)": -5.7, "ωB97M-V in C-PCM": -14.9}, "energy_without_thermal_terms_by_ωB97M-V_kJ_per_mol": -85.9, "centre": "Si2", "centre's_charge": 1.88, "centre's_neighbours": [{"atoms": "Si2–O8", "group": "O(Si), which leaves", "length_ang": 1.659, "bond_order": 0.67, "charge": -1.02, "hydrogen_bonds_accepted": 0}, {"atoms": "Si2–O1", "group": "O", "length_ang": 1.588, "bond_order": 0.92, "charge": -1.04, "hydrogen_bonds_accepted": 3, "angle_from_the_leaving_atom": 113}, {"atoms": "Si2–O3", "group": "OH", "length_ang": 1.642, "bond_order": 0.75, "charge": -0.94, "hydrogen_bonds_accepted": 0, "angle_from_the_leaving_atom": 107}, {"atoms": "Si2–O4", "group": "O(Si)", "length_ang": 1.662, "bond_order": 0.66, "charge": -1.03, "hydrogen_bonds_accepted": 0, "angle_from_the_leaving_atom": 104}]}, {"point": "saddle 1", "what": "Between the two ends of its descents, Si2–O9 forms.", "unstable_mode_per_cm": "122i", "that_mode_mostly_changes": ["Si2–O9"], "free_energy_at_25_C_kJ_per_mol": {"ωB97M-V": 37.3, "PBE0-D3(BJ)": 39.1, "r²SCAN-D4": 30.1, "LC-ωPBE-D3(BJ)": 44.5, "ωB97M-V in C-PCM": 30.8}, "energy_without_thermal_terms_by_ωB97M-V_kJ_per_mol": -46.0, "centre": "Si2", "centre's_charge": 1.88, "centre's_neighbours": [{"atoms": "Si2–O8", "group": "O(Si), which leaves", "length_ang": 1.655, "bond_order": 0.67, "charge": -1.02, "hydrogen_bonds_accepted": 0}, {"atoms": "Si2–O1", "group": "OH", "length_ang": 1.638, "bond_order": 0.76, "charge": -0.92, "hydrogen_bonds_accepted": 0, "angle_from_the_leaving_atom": 116}, {"atoms": "Si2–O3", "group": "OH", "length_ang": 1.64, "bond_order": 0.76, "charge": -0.93, "hydrogen_bonds_accepted": 0, "angle_from_the_leaving_atom": 116}, {"atoms": "Si2–O4", "group": "O(Si)", "length_ang": 1.683, "bond_order": 0.63, "charge": -1.03, "hydrogen_bonds_accepted": 0, "angle_from_the_leaving_atom": 101}, {"atoms": "Si2–O9", "group": "O(O)", "length_ang": 2.403, "bond_order": 0.2, "charge": -0.54, "hydrogen_bonds_accepted": 2, "angle_from_the_leaving_atom": 80}]}, {"point": "intermediate 1", "what": "an adduct", "molecules": "Si₃H₇O₇⁻ + 3 H₂O", "free_energy_at_25_C_kJ_per_mol": {"ωB97M-V": 9.6, "PBE0-D3(BJ)": 15.7, "r²SCAN-D4": 6.8, "LC-ωPBE-D3(BJ)": 17.6, "ωB97M-V in C-PCM": 3.9}, "energy_without_thermal_terms_by_ωB97M-V_kJ_per_mol": -74.6, "centre": "Si2", "centre's_charge": 1.85, "centre's_neighbours": [{"atoms": "Si2–O8", "group": "O(Si), which leaves", "length_ang": 1.757, "bond_order": 0.55, "charge": -1.04, "hydrogen_bonds_accepted": 0}, {"atoms": "Si2–O1", "group": "OH", "length_ang": 1.691, "bond_order": 0.66, "charge": -0.88, "hydrogen_bonds_accepted": 1, "angle_from_the_leaving_atom": 92}, {"atoms": "Si2–O3", "group": "OH", "length_ang": 1.677, "bond_order": 0.71, "charge": -0.92, "hydrogen_bonds_accepted": 0, "angle_from_the_leaving_atom": 90}, {"atoms": "Si2–O4", "group": "O(Si)", "length_ang": 1.681, "bond_order": 0.64, "charge": -1.02, "hydrogen_bonds_accepted": 0, "angle_from_the_leaving_atom": 94}, {"atoms": "Si2–O9", "group": "O(O)", "length_ang": 1.825, "bond_order": 0.48, "charge": -0.55, "hydrogen_bonds_accepted": 1, "angle_from_the_leaving_atom": 177}]}, {"point": "saddle 2", "what": "Between the two ends of its descents, Si2–O8 breaks.", "unstable_mode_per_cm": "204i", "that_mode_mostly_changes": ["Si2–O8"], "free_energy_at_25_C_kJ_per_mol": {"ωB97M-V": 43.0, "PBE0-D3(BJ)": 46.7, "r²SCAN-D4": 38.7, "LC-ωPBE-D3(BJ)": 52.2, "ωB97M-V in C-PCM": 35.0}, "energy_without_thermal_terms_by_ωB97M-V_kJ_per_mol": -36.6, "centre": "Si2", "centre's_charge": 1.89, "centre's_neighbours": [{"atoms": "Si2–O8", "group": "O(Si), which leaves", "length_ang": 2.301, "bond_order": 0.23, "charge": -1.06, "hydrogen_bonds_accepted": 1}, {"atoms": "Si2–O1", "group": "OH", "length_ang": 1.66, "bond_order": 0.71, "charge": -0.88, "hydrogen_bonds_accepted": 1, "angle_from_the_leaving_atom": 78}, {"atoms": "Si2–O3", "group": "OH", "length_ang": 1.634, "bond_order": 0.77, "charge": -0.92, "hydrogen_bonds_accepted": 0, "angle_from_the_leaving_atom": 85}, {"atoms": "Si2–O4", "group": "O(Si)", "length_ang": 1.637, "bond_order": 0.7, "charge": -1.01, "hydrogen_bonds_accepted": 0, "angle_from_the_leaving_atom": 87}, {"atoms": "Si2–O9", "group": "O(O)", "length_ang": 1.717, "bond_order": 0.59, "charge": -0.59, "hydrogen_bonds_accepted": 0, "angle_from_the_leaving_atom": 174}]}, {"point": "the products' complex", "molecules": "Si₃H₇O₇⁻ + 3 H₂O", "free_energy_at_25_C_kJ_per_mol": {"ωB97M-V": 1.4, "PBE0-D3(BJ)": -2.0, "r²SCAN-D4": -10.2, "LC-ωPBE-D3(BJ)": 7.4, "ωB97M-V in C-PCM": -7.6}, "energy_without_thermal_terms_by_ωB97M-V_kJ_per_mol": -77.4, "centre": "Si2", "centre's_charge": 1.88, "centre's_neighbours": [{"atoms": "Si2–O8", "group": "OH(Si), which leaves", "length_ang": 3.606, "bond_order": 0, "charge": -0.95, "hydrogen_bonds_accepted": 0}, {"atoms": "Si2–O1", "group": "O", "length_ang": 1.59, "bond_order": 0.92, "charge": -1.04, "hydrogen_bonds_accepted": 3}, {"atoms": "Si2–O3", "group": "OH", "length_ang": 1.629, "bond_order": 0.77, "charge": -0.94, "hydrogen_bonds_accepted": 0}, {"atoms": "Si2–O4", "group": "O(Si)", "length_ang": 1.641, "bond_order": 0.69, "charge": -1.02, "hydrogen_bonds_accepted": 0}, {"atoms": "Si2–O9", "group": "O(O)", "length_ang": 1.701, "bond_order": 0.61, "charge": -0.58, "hydrogen_bonds_accepted": 0}]}], "barrier": {"at_25_C_kJ_per_mol": {"ωB97M-V": 51.5, "PBE0-D3(BJ)": 59.3, "r²SCAN-D4": 53.8, "LC-ωPBE-D3(BJ)": 57.9, "ωB97M-V in C-PCM": 49.9}, "range_over_the_methods_kJ_per_mol": 9.4, "that_range_as_percent_of_ωB97M-V's_barrier": 18, "by_ωB97M-V_it_runs": "from the reactants' complex to saddle 2", "its_parts_by_ωB97M-V_kJ_per_mol": {"energy_in_a_vacuum": 53.7, "the_continuum": -4.4, "zero_point_energy": -1.7, "thermal_enthalpy": -1.9, "minus_T_times_entropy": 5.8}, "the_same_rise_by_the_structures'_B3LYP-D4_kJ_per_mol": 62.0}, "rates": [{"celsius": 25, "barrier_by_ωB97M-V_kJ_per_mol": 51.5, "log10_of_the_rate_per_second_with_1_mol_per_L_of_etchant": {"ωB97M-V": 3.8, "PBE0-D3(BJ)": 2.4, "r²SCAN-D4": 3.4, "LC-ωPBE-D3(BJ)": 2.7, "ωB97M-V in C-PCM": 4.0}, "log10_of_the_dilute_rate_constant_from_the_separate_reactants_by_ωB97M-V_L_per_mol_s": 5.3}, {"celsius": 80, "barrier_by_ωB97M-V_kJ_per_mol": 55.2, "log10_of_the_rate_per_second_with_1_mol_per_L_of_etchant": {"ωB97M-V": 4.7, "PBE0-D3(BJ)": 4.0, "r²SCAN-D4": 4.8, "LC-ωPBE-D3(BJ)": 3.3, "ωB97M-V in C-PCM": 5.4}}], "net_reaction": {"about": "That bond's reaction with the neutral reagent, between separate molecules in the continuum with no explicit water, each at 1 mol/L but for water, which is pure. Against eight measured equilibria, ωB97M-V's net reactions are 28 kJ/mol (109%) too favourable for the four in which HF replaces a borate's OH, and 6 (47%) off on average for the rest.", "smiles": "OO + O[Si]1(O)O[SiH2]O[SiH2]O1 >> OO[Si](O)(O)O[SiH2]O[SiH2]O", "free_energy_at_25_C_kJ_per_mol": {"ωB97M-V": 37.1, "PBE0-D3(BJ)": 36.0, "r²SCAN-D4": 30.3, "LC-ωPBE-D3(BJ)": 41.5, "CCSD(T)": 38.7, "ωB97M-V in C-PCM": 35.2}, "energy_without_thermal_terms_by_ωB97M-V_kJ_per_mol": -4.0}, "starts_in_the_search": 9487, "series": ["Si(OH)₂ in a ring of O and SiH₂, in which what changes is the ring's size", "Si(OH)₂–O in the ring Si(OH)₂O(SiH₂O)₂ with each etchant"], "structures_ang": {"the separate cluster": ["O 1.630 1.634 1.408", "Si 0.317 0.715 1.139", "O -0.512 0.855 2.529", "O 0.708 -0.841 0.806", "Si 0.437 -1.855 -0.472", "O -0.431 -0.987 -1.577", "Si -1.015 0.557 -1.584", "O -0.547 1.238 -0.152", "H 2.289 1.741 0.706", "H -1.347 0.377 2.639", "H -0.353 -3.014 -0.019", "H 1.727 -2.257 -1.061", "H -0.416 1.307 -2.703", "H -2.487 0.531 -1.656"], "the reactants' complex": ["O -0.750 0.272 -0.677", "Si 0.676 -0.404 -0.498", "O 1.880 0.480 -1.180", "O 1.058 -0.651 1.101", "Si 1.221 -1.973 2.059", "O 1.088 -3.302 1.084", "Si 0.870 -3.446 -0.549", "O 0.759 -1.925 -1.156", "O 0.616 2.842 -1.873", "O -0.694 2.354 -2.243", "O -1.543 1.878 1.285", "O -2.731 -1.505 -0.255", "O 0.056 3.923 0.497", "H -0.779 1.519 -1.670", "H 1.589 1.376 -1.474", "H 0.144 -2.008 3.069", "H 2.553 -1.968 2.696", "H -0.381 -4.189 -0.805", "H 2.034 -4.136 -1.139", "H 0.438 3.320 -1.009", "H -1.278 1.477 2.126", "H -1.256 1.225 0.580", "H -2.007 -0.847 -0.441", "H -2.526 -2.260 -0.825", "H -0.486 4.725 0.439", "H -0.551 3.222 0.857"], "saddle 1": ["O -1.954 -0.894 1.080", "Si -0.429 -1.100 0.516", "O -0.149 -2.043 -0.795", "O 0.143 -2.128 1.720", "Si 1.461 -2.205 2.673", "O 2.317 -0.801 2.463", "Si 1.981 0.503 1.507", "O 0.585 0.193 0.713", "O -1.262 0.331 -1.225", "O -0.781 -0.150 -2.517", "O -3.783 0.037 -0.857", "O -0.340 2.780 -1.045", "O 1.484 1.450 -2.609", "H -2.645 -0.536 0.482", "H -0.328 -1.571 -1.643", "H 2.325 -3.342 2.287", "H 1.062 -2.314 4.092", "H 3.082 0.686 0.538", "H 1.815 1.702 2.353", "H 0.065 0.353 -2.636", "H -4.176 0.905 -0.683", "H -2.837 0.227 -1.169", "H -0.082 2.940 -0.125", "H -0.740 1.852 -1.050", "H 1.003 2.064 -2.002", "H 2.186 1.060 -2.066"], "intermediate 1": ["O 1.109 0.960 0.332", "Si 0.483 0.260 -1.075", "O 1.511 -0.109 -2.348", "O -1.134 -0.198 -1.087", "Si -2.624 0.433 -1.262", "O -2.475 1.966 -1.857", "Si -1.065 2.780 -2.192", "O 0.179 1.836 -1.787", "O 0.715 -1.392 -0.334", "O 2.107 -1.732 -0.109", "O -1.014 -2.153 1.586", "O 0.151 0.113 2.766", "O 2.488 -1.337 2.575", "H 1.148 1.925 0.268", "H 1.952 -0.964 -2.241", "H -3.313 0.494 0.046", "H -3.401 -0.384 -2.218", "H -1.054 3.099 -3.639", "H -1.069 4.038 -1.408", "H 2.229 -1.570 0.864", "H -0.672 -2.952 2.015", "H -0.363 -1.949 0.862", "H 0.438 0.501 1.905", "H -0.394 -0.657 2.492", "H 1.668 -0.829 2.796", "H 2.400 -2.177 3.052"], "saddle 2": ["O 0.330 0.148 -1.107", "Si -0.419 -0.388 0.274", "O 0.249 -1.555 1.202", "O -1.492 0.639 0.961", "Si -1.766 1.849 2.024", "O -0.445 2.819 2.113", "Si 1.118 2.496 1.615", "O 1.225 0.969 1.139", "O -1.508 -1.497 -0.457", "O -2.446 -0.814 -1.328", "O -1.747 -1.929 -3.682", "O 0.899 -1.430 -3.266", "O 2.591 -0.786 2.463", "H 1.056 0.747 -0.861", "H 1.083 -1.373 1.691", "H -2.051 1.276 3.358", "H -2.914 2.644 1.541", "H 1.410 3.472 0.530", "H 2.003 2.799 2.772", "H -2.225 -1.226 -2.209", "H -0.762 -1.844 -3.601", "H -1.920 -2.883 -3.674", "H 1.408 -2.195 -2.959", "H 0.748 -0.880 -2.459", "H 3.367 -1.059 1.952", "H 2.207 0.003 1.967"], "the products' complex": ["O 0.562 -0.364 -0.350", "Si -0.417 -0.784 0.830", "O -0.148 -2.229 1.531", "O -0.456 0.320 2.043", "Si -0.932 1.826 2.467", "O -0.537 2.915 1.310", "Si 0.235 3.191 -0.117", "O 1.397 2.079 -0.399", "O -2.014 -0.937 0.263", "O -2.464 0.348 -0.260", "O 1.044 -4.103 0.015", "O 2.211 -2.123 -1.436", "O -0.955 0.119 -2.498", "H 1.111 1.101 -0.397", "H 0.252 -2.955 0.978", "H -0.224 2.179 3.715", "H -2.396 1.863 2.660", "H -0.795 3.183 -1.183", "H 0.896 4.510 -0.036", "H -2.073 0.344 -1.177", "H 0.425 -4.578 -0.561", "H 1.530 -3.476 -0.583", "H 3.107 -1.922 -1.127", "H 1.624 -1.421 -1.024", "H -0.266 -0.067 -1.799", "H -0.715 0.983 -2.866"]}, "run_times": ["search by a learned potential (OrbMol-v2) plus a model of solvation (26 atoms): 675 s on 32 vCPUs (AMD EPYC).", "convergence of saddles, with the descents to their ends, by B3LYP-D4 in C-PCM water, in PySCF, 2 runs (26 atoms): 776 to 1,091 s each on 8 vCPUs (AMD EPYC).", "relaxation of the lowest candidates by B3LYP-D4 in C-PCM water, in PySCF, 5 runs (14 to 26 atoms): 115 to 637 s each on 8 vCPUs (AMD EPYC, Intel Xeon).", "vibrations by B3LYP-D4 in C-PCM water, in PySCF, 5 runs (26 atoms): 420 to 805 s each on 32 vCPUs (AMD EPYC, Intel Xeon).", "search by a learned potential (OrbMol-v2) plus a model of solvation, 3 runs (12 to 18 atoms): 96 to 329 s each on 16 vCPUs (AMD EPYC, Intel Xeon).", "vibrations by B3LYP-D4 in C-PCM water, in PySCF, 2 runs (14 to 18 atoms): 163 to 315 s each on 16 vCPUs (AMD EPYC, Intel Xeon).", "relaxation of the lowest candidates by B3LYP-D4 in C-PCM water, in PySCF, 2 runs (4 to 12 atoms): 19 to 139 s each on 4 vCPUs (AMD EPYC).", "vibrations by B3LYP-D4 in C-PCM water, in PySCF, 2 runs (4 to 12 atoms): 13 to 170 s each on 4 vCPUs (AMD EPYC).", "search by a learned potential (OrbMol-v2) plus a model of solvation (4 atoms): 60 s on 4 vCPUs (AMD EPYC).", "def2-TZVPD single points in PySCF, in four functionals in SMD water, and in ωB97M-V also in C-PCM and a vacuum, 5 runs (26 atoms): 587 to 659 s each on 8 vCPUs (AMD EPYC).", "def2-TZVPD single points in PySCF, in four functionals in SMD water, and in ωB97M-V also in C-PCM and a vacuum, 4 runs (4 to 18 atoms): 22 to 555 s each on 4 vCPUs (AMD EPYC, Intel Xeon)."]}